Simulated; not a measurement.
{"formula": "Ca2MgPd3Si4", "space_group": "P-4m2", "property": "relaxed structure and formation energy", "method": {"name": "r²SCAN", "program": "dft", "known_error": "On alloys and other crystals with few anions or none in our tests, it missed measured formation enthalpies by 0.05 eV per atom and volumes by 1.5% on average. Its competing phases and elements may have used any of our builds. Put on one zero, their energies agreed within 0.13 meV per atom in nine of ten, but about one magnetic run in fifty ended in another state."}, "notes": ["A learned potential took the relaxation's first steps, and DFT finished it. No distortion of lower symmetry was looked for, except any that an order of spins or orbitals brings, so the crystal may be unstable against one.", "The hull is built from a list of measured and predicted phases of these elements, in the same method. Most of those were relaxed by a learned potential and then loosely by DFT, which in a few left the potential's cell as it was.", "In our tests the cohesive energies of 22 transition metals missed by 0.4 eV per atom on average, and a compound carries its elements' errors in proportion.", "The states at the Fermi level are averaged over about 0.1 eV.", "A label such as Pd1 counts that element's sites, in the structure's order.", "Our list of phases has no other structure of this formula, so none was compared."], "values": {"formation_energy_eV_per_atom": -0.639, "energy_above_hull_meV_per_atom": 92, "cohesive_energy_eV_per_atom": 4.32, "band_gap_eV": 0.0, "states_at_fermi_level_per_eV_per_atom": 0.4, "unenhanced_sommerfeld_coefficient_mJ_per_K2_per_mol_of_atoms": 0.93, "density_g_per_cm3": 4.92, "volume_Å3_per_atom": 18.09, "magnetic_order": "none", "dimensions_of_bonding": 3, "is_polar": false, "nearest_neighbours_Å": {"Pd–Si": 2.42, "Mg–Si": 2.59, "Ca–Si": 3.15}, "neighbours": {"Ca": "8 Si (4 at 3.15 and 4 at 3.29 Å), 6 Pd (4 at 3.21 and 2 at 3.40 Å) and 2 Mg at 3.40 Å", "Mg": "4 Si at 2.59 Å, 4 Pd at 2.94 Å and 4 Ca at 3.40 Å", "Pd1": "4 Si at 2.59 Å, 4 Mg at 2.94 Å and 4 Ca at 3.40 Å", "Pd2": "5 Si (1 at 2.42 and 4 at 2.43 Å) and 4 Ca at 3.21 Å", "Si1 and Si2": "4 Pd at 2.43 Å, 4 Si at 2.94 Å and 4 Ca at 3.29 Å", "Si3": "3 Pd (1 at 2.42 and 2 at 2.59 Å), 2 Mg at 2.59 Å and 4 Ca at 3.15 Å"}, "shortest_distances_of_other_pairs_Å": {"Pd–Pd": 3.87}, "lowest_mixture_of_other_formulas": [{"formula": "Ca2PdSi3", "space_group": "P6/mmm", "share_of_atoms": 0.4, "formation_energy_eV_per_atom": -0.733, "structure_is_by_analogy": true}, {"formula": "CaPd2Si2", "space_group": "I4/mmm", "share_of_atoms": 0.333, "formation_energy_eV_per_atom": -0.815, "structure_is_from": "the Materials Project"}, {"formula": "Mg4Pd4Si3", "space_group": "C2/c", "share_of_atoms": 0.244, "formation_energy_eV_per_atom": -0.617, "structure_is_by_analogy": true}, {"formula": "MgPd", "space_group": "Pm-3m", "share_of_atoms": 0.022, "formation_energy_eV_per_atom": -0.717, "structure_is_from": "the Materials Project"}], "energy_above_that_mixture_meV_per_atom": 92}, "structure": {"cell": {"a": 4.159, "c": 10.458}, "sites": [["Ca", "2g", 0, 0.5, 0.2567], ["Mg", "1a", 0, 0, 0], ["Pd", "1b", 0.5, 0.5, 0], ["Pd", "2g", 0, 0.5, 0.6204], ["Si", "1c", 0.5, 0.5, 0.5], ["Si", "1d", 0, 0, 0.5], ["Si", "2g", 0, 0.5, 0.8517]], "relaxed_in": "r²SCAN", "before_relaxation": {"source": "a calculated one from the Alexandria database", "space_group": "P-4m2", "cell": {"a": 4.137, "c": 10.725}, "sites": [["Ca", "2g", 0, 0.5, 0.2553], ["Mg", "1a", 0, 0, 0], ["Pd", "1b", 0.5, 0.5, 0], ["Pd", "2g", 0, 0.5, 0.6243], ["Si", "1c", 0.5, 0.5, 0.5], ["Si", "1d", 0, 0, 0.5], ["Si", "2g", 0, 0.5, 0.8512]]}}, "notes_on_the_results": {"notes": ["The formation energy is relative to fcc Ca, hcp Mg, fcc Pd (ferromagnetic in r²SCAN, unlike the real metal; the moments lower that metal by about 10 meV per Pd atom) and diamond Si.", "No lower state came from starting with parallel spins."]}, "run_times": {"relaxation_and_ground_state": ["The learned potential PET-MAD, first guess at the structure, which DFT may not use (10 atoms): 10 s on 4 vCPUs (Intel Xeon).", "r²SCAN single point, 5 runs (10 atoms): from 15 s (64 k-points, spin-polarised) to 31 s (486 k-points) on 4 vCPUs (Intel Xeon), summing to 1.9 min.", "r²SCAN relaxation (10 atoms, 200 k-points, 5 steps): 24 s on 4 vCPUs (Intel Xeon).", "r²SCAN relaxation (10 atoms, 486 k-points, 5 steps): 21 s on 16 vCPUs (Intel Xeon).", "r²SCAN single point with band energies (10 atoms, 256 k-points, bands at 126 k-points): 18 s on 16 vCPUs (Intel Xeon).", "Together these used 20 vCPU-minutes."]}}